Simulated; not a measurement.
{"defect": "interstitial H", "place": "1.4 Å into the amorphous ZrO₂ from interface 3, the second interface of SiO₂ with ZrO₂", "stack": "ZrO₂/SiO₂ on Si(001)", "series": ["interstitial H in a stack of ZrO₂/SiO₂ on Si(001), by its depth at interface 3, the second interface of SiO₂ with ZrO₂"], "model": "The clean cell has 289 atoms and is 10.9 × 10.9 Å in the plane. It repeats 16 Å of Si, 6 Å of amorphous SiO₂, 10 Å of amorphous ZrO₂ and 6 Å of amorphous SiO₂, with no vacuum. The cell is a periodic stack of 16 Å of Si(001), at its own r²SCAN lattice in the plane, and 10 Å of amorphous ZrO₂, of about 5.5 g/cm³, with 6 Å of amorphous SiO₂ between them on each side. The channel's two faces have 24 Si–O and 4 Si–H bonds, and 2 Si–Si between their own atoms. The film has just enough oxygen to close every shell. The learned potentials NEP89 and PET-MAD melted the film and cooled it over about 160 ps, with restraints that kept the faces' chosen bonds, the layers and a small dipole, and kept it from crystallising. It was chosen from several such quenches for a clean gap and a weak field in the channel, in r²SCAN, as HfO₂/SiO₂ on Si(001), whose elements were then changed. r²SCAN made and undid 12 defects in it, to let it settle, and relaxed its atoms and its period. A real interface has many local structures, and this is only one model.", "method": "Plane-wave PAW DFT in our DFT code, with waves that fade out about a cutoff of 510 eV and end at 561, the one k-point (¼, ¼, ¼) and 0.01 eV of Gaussian smearing. The meta-GGA r²SCAN and the screened hybrid HSE06 each relaxed all the atoms, at a fixed lattice. The learned potential PET-MAD, which knows no charge, relaxed 112 starts near this site and proposed 29 forms. Rough neutral single points, and then the relaxed states' orbitals, suggested which charges could be stable with the Fermi level between about -1.6 and 2.7 eV on HSE06's scale below. No charge past ±4 was tried, nor past ±2 in a cell that differs from the clean one only by an O atom or an added H. r²SCAN relaxed the likeliest forms, and some that were built by rule, with the charge +1, 0 or −1. In each charge that it held, it also relaxed any new form among the lowest two that another learned potential found from those forms and 32 or more distortions. That search had two rounds, whose starts and forms are counted together, repeats included. The second had more and other distortions, and handed up to twice as many forms to r²SCAN. HSE06 relaxed the lowest of them and further starts, with the charge +1, 0 or −1. Each charge's lowest state was then solved again, in every functional, with a free spin and a search for lower electronic states. A charge counts only if it stays at the defect. Its periodic images are removed by this study's own solution of Komsa and Pasquarello's model, with a Gaussian charge and a fitted dipole between layers of calculated permittivity, lined up at the far atoms. As a check, HSE06 relaxed each state again in a cell of twice the area, without that search. A layer's band edges are calculated apart, in the same functional on a k-mesh, and lined up by the potential at its inner atoms. They are the bulk material's, and lack a thin layer's confinement, though a monolayer's are those of the lone sheet. A crystal's have r²SCAN's shift from spin–orbit coupling, which nothing else has, and a glass's lie in the tails of its bands. No energy has vibrations or temperature.", "known_errors": "Against 10 measured levels of dangling bonds at Si and SiC under SiO₂, HSE06 was 0.58 eV off on average (28% of the gap). That failed our check, as it did no better between like cases than predicting no change. On Si its +1/0 levels were on average 0.31 eV too low (28%), and its 0/−1 levels 0.13 eV too high (12%). On SiC those of a C adatom over a second-layer C, which may not be the measured centre, were 2.01 eV too high (62%). Against 46 measured levels of main-group defects in bulk crystals, placed in the middle of such stacks' channels, HSE06 gave a value for 43, and was 0.13 eV off on average (7% of the gap). That missed our marks, but beat predicting no change between like cases. Against 24 measured levels of transition metals placed likewise, HSE06 was 0.18 eV off on average (13% of the gap). That passed our check. Against 9 measured levels in insulators, which are less surely assigned, HSE06 gave a value for 7, and was 0.54 eV off on average (8% of the insulator's calculated gap), mostly too low. That missed our marks, but beat predicting no change between like cases. Against 36 measured valence offsets at insulators, HSE06 was 0.73 eV off on average (36% of their size), mostly too low. That missed our marks, but beat predicting no change between like cases. HSE06's isotropic hyperfine couplings were a median of 22% from 9 measured ones. That missed our marks, but beat predicting no change between like cases. This stack's HSE06 barrier for holes from Si into amorphous SiO₂, as a mean over its interfaces, is 0.61 eV (14%) under the median of 4 laboratories' measurements. This stack's HSE06 barrier for electrons from the valence edge of Si into amorphous SiO₂, as a mean over its interfaces, is 0.63 eV (15%) under the median of 2 laboratories' measurements. A 4×4 k-mesh moved r²SCAN's formation energies of seven defects by up to 0.03 eV (about 1%) in a stack on Si that is 12 Å wide, and a Si vacancy's by 0.18 eV (about 5%) in one of 11 Å. The search for forms had one round unless the method says two, and it can miss a lower one, above all in a glass. After one round, a harder search put some charge over 0.1 eV lower in r²SCAN in 18 of 70 random defects, by 0.55 eV on average (19% of those formation energies) and up to 1.3. After two, a third round did so in 8 of 50 others, by 0.47 eV on average (23% of those formation energies) and up to 1.0. A state with fewer than two unpaired electrons had our DFT code's light search for lower electronic states, and its standard one lowered none of 180 such states. In 139 defects, VASP's r²SCAN levels on the same structures differed by 0.02 eV on average (0.8% of the first layer's HSE06 gap).", "notes": ["In HSE06's charge 0 the H is no atom or hydride, but still a proton on an anion, and each electron beyond charge +1 lies on the stack's own atoms beside it.", "A cell of twice the area moves HSE06's energy of charge −1 by -0.45 eV, so the values aren't converged to better than that.", "In a cell of twice the area, charge −1 relaxed to other bonds, which is part of its change there.", "The defect may have further levels in its own layer's wider gap, since a charge whose orbital lies in the bands of Si can't be kept on it here.", "At a level outside the gap of Si, one of the two charges would in time give its carrier to those bands. It stays at the defect here, since this thin cell's gap is wider or its own atoms hold it.", "In the cell of twice the area, the stack rearranged far from the defect in charge 0, so that gives no check."], "conventions": "Edges, levels and orbitals count from each functional's own valence edge of Si, where that layer comes nearest to the defect. A formation energy has the Fermi level there, and exchanges atoms with H₂ molecules. Atoms keep their numbers in the clean stack. The near atoms' places count from the defect's centre, with z across the layers. Each is at its periodic image nearest that, so a bond may cross the cell's edge. An IAO charge is an atom's charge in our DFT code's intrinsic atomic orbitals. A distortion includes any shift of whole layers against each other, which so small a cell can exaggerate.", "band_edges_eV": {"HSE06": {"Si": {"valence": 0.0, "conduction": 1.13}, "amorphous ZrO₂": {"valence": -3.27, "conduction": 1.79}, "amorphous SiO₂": {"valence": -3.85, "conduction": 3.62}}, "HISS": {"Si": {"valence": 0.0, "conduction": 1.41}, "amorphous ZrO₂": {"valence": -3.69, "conduction": 2.17}, "amorphous SiO₂": {"valence": -4.37, "conduction": 4.17}}, "TASK": {"Si": {"valence": 0.0, "conduction": 1.0}, "amorphous ZrO₂": {"valence": -3.04, "conduction": 1.64}, "amorphous SiO₂": {"valence": -3.62, "conduction": 4.88}}, "r²SCAN": {"Si": {"valence": 0.0, "conduction": 0.76}, "amorphous ZrO₂": {"valence": -2.81, "conduction": 1.18}, "amorphous SiO₂": {"valence": -3.26, "conduction": 3.1}}, "G₀W₀ from HSE06, in the bulk crystal, on HSE06's scale, with no like correction to the defect's levels": {"known_error": "G₀W₀'s edges aren't shown to be better than the hybrids'. It has no vertex terms or vibrations, its gap of Si is 1.41 eV, or 26% over the 1.12 measured at room temperature, and a start from r²SCAN made seven crystals' gaps 6 to 15% narrower.", "Si": {"valence": -0.55, "conduction": 0.86}}}, "lowest held charges as the Fermi level rises through the gap of Si": {"HSE06": ["+1", "−1"], "HISS": ["+1", "−1"], "TASK": ["+1", "−1"], "r²SCAN": ["+1", "−1"]}, "charge_transition_levels": [{"charges": "+1/0", "eV": {"HSE06": 1.36, "HISS": 1.51, "TASK": 1.09}, "against Si": {"over the conduction edge": ["HSE06", "HISS", "TASK"]}, "in_HSE06": {"both_charges_can_be_the_lowest": false, "note": "The two charges differ in their bonds, so the distortion and any relaxation energy include that rebonding, which may have a barrier.", "from the edges of Si, eV": {"over_valence": 1.36, "under_conduction": -0.23}, "from the edges of amorphous ZrO₂, eV": {"over_valence": 4.63}, "from the edges of amorphous SiO₂, eV": {"over_valence": 5.21, "under_conduction": 2.26}}}, {"charges": "+1/−1", "eV": {"HSE06": 0.52, "HISS": 0.67, "TASK": 0.26, "r²SCAN": 0.27}, "against Si": {"in the gap": ["HSE06", "HISS", "TASK", "r²SCAN"]}, "in_HSE06": {"both_charges_can_be_the_lowest": true, "mass_weighted_distortion_angstrom_root_u": 16.3, "note": "The two charges differ in their bonds, so the distortion and any relaxation energy include that rebonding, which may have a barrier.", "from the edges of Si, eV": {"over_valence": 0.52, "under_conduction": 0.61}, "from the edges of amorphous ZrO₂, eV": {"over_valence": 3.79, "under_conduction": 1.27}, "from the edges of amorphous SiO₂, eV": {"over_valence": 4.37, "under_conduction": 3.11}, "eV in a cell of twice the area": 0.3}}, {"charges": "0/−1", "eV": {"HSE06": -0.33, "HISS": -0.17, "TASK": -0.56}, "against Si": {"under the valence edge": ["HSE06", "HISS", "TASK"]}, "in_HSE06": {"both_charges_can_be_the_lowest": false, "note": "The two charges differ in their bonds, so the distortion and any relaxation energy include that rebonding, which may have a barrier.", "from the edges of Si, eV": {"over_valence": -0.33, "under_conduction": 1.45}, "from the edges of amorphous ZrO₂, eV": {"over_valence": 2.95, "under_conduction": 2.12}, "from the edges of amorphous SiO₂, eV": {"over_valence": 3.52, "under_conduction": 3.95}}}], "U = E(q+1) + E(q−1) − 2E(q), in eV, by q": {"0": {"HSE06": -1.69, "HISS": -1.68, "TASK": -1.65}}, "charge_states": [{"charge": "+1", "formation_energy_eV": {"HSE06": -0.41, "HISS": -0.6, "r²SCAN": -0.09}, "in_HSE06": {"net_spin_moment_mu_B": 0, "atoms": [{"atom": "H290", "bonds_angstrom": {"O137": 0.976}, "iao_charge": 0.39}, {"atom": "Zr123", "bonds_angstrom": {"O265": 2.026, "O218": 2.053, "O142": 2.094, "O261": 2.126, "O270": 2.184, "O247": 2.248}, "iao_charge": 1.61, "iao_charge_in_the_clean_stack": 1.64}, {"atom": "O193", "bonds_angstrom": {"Zr174": 1.953, "Zr204": 2.006, "Zr283": 2.807}, "bond_angles_degrees": [98.3, 104.6, 145.6], "iao_charge": -0.77, "iao_charge_in_the_clean_stack": -0.81}], "new_bonds_angstrom": {"Zr126–O207": 2.42, "O137–H290": 0.98, "O193–Zr283": 2.81, "Zr204–O227": 2.59}, "broken_bonds_angstrom": {"Zr123–O193": 3.51}, "largest_move_of_a_host_atom_angstrom": {"within 5 Å": 0.94, "beyond": 0.28}, "included_correction_for_periodic_images_eV": -0.14, "near_atoms_angstrom": {"H290": [0.04, -0.02, 0.04], "O137": [-0.62, 0.13, -0.66], "O134": [1.29, -0.58, 1.35], "O240": [1.05, -2.28, -0.6], "O219": [-1.7, -1.97, 0.27], "Zr126": [-2.73, -0.21, -0.1], "Zr204": [-0.68, -2.23, -1.46], "Zr148": [-0.54, 2.24, -1.57], "Si166": [1.55, -2.14, 0.94], "O159": [-0.3, 2.84, 0.5], "Si211": [2.25, 0.53, 2.12], "O188": [-2.45, 1.76, -0.87], "O172": [1.1, 1.45, -2.6], "O210": [1.71, 2.01, 1.82], "O267": [-1.91, 1.45, 2.15], "O193": [-0.39, -1.23, -3.18], "O192": [0.5, -2.98, 1.9], "Zr174": [0.7, 0.09, -4.11], "Zr283": [-2.92, -0.22, -3.85], "O270": [2.42, -1.01, -4.1], "O247": [2.06, -4.49, -2.31], "O261": [4.01, -2.74, -2.83], "Zr123": [2.37, -3.19, -4.11], "O142": [0.58, -4.23, -4.41], "O218": [3.78, -4.67, -4.3], "O265": [2.66, -3.24, -6.12]}}, "change of HSE06's formation energy in a cell of twice the area, eV": -0.02, "higher_forms_without_the_electronic_search": {"r²SCAN": [{"eV_higher": 0.73, "net_spin_moment_mu_B": 0, "new_bonds_angstrom": {"O210–H290": 0.97}}]}}, {"charge": "0", "formation_energy_eV": {"HSE06": 0.95, "HISS": 0.91}, "in_HSE06": {"net_spin_moment_mu_B": 1, "atoms": [{"atom": "H290", "bonds_angstrom": {"O137": 0.973}, "iao_charge": 0.38}, {"atom": "Zr126", "bonds_angstrom": {"O227": 2.13, "O188": 2.166, "O219": 2.18, "O137": 2.254, "O187": 2.272, "O133": 2.291, "O207": 2.44}, "iao_charge": 1.32, "iao_charge_in_the_clean_stack": 1.58}, {"atom": "Zr123", "bonds_angstrom": {"O265": 2.033, "O218": 2.058, "O142": 2.106, "O261": 2.121, "O270": 2.178, "O247": 2.226}, "iao_charge": 1.61, "iao_charge_in_the_clean_stack": 1.64}, {"atom": "O193", "bonds_angstrom": {"Zr174": 1.942, "Zr204": 2.048, "Zr283": 2.655}, "bond_angles_degrees": [101.7, 103.4, 143.2], "iao_charge": -0.78, "iao_charge_in_the_clean_stack": -0.81}, {"atom": "O173", "bonds_angstrom": {"Si135": 1.61, "Zr140": 1.973}, "bond_angles_degrees": [149.7], "iao_charge": -0.85, "iao_charge_in_the_clean_stack": -0.86}, {"atom": "Zr208", "bonds_angstrom": {"O128": 2.049, "O286": 2.137, "O277": 2.155, "O273": 2.175, "O256": 2.18, "O125": 2.197, "O200": 2.307}, "iao_charge": 1.6, "iao_charge_in_the_clean_stack": 1.58}, {"atom": "Zr239", "bonds_angstrom": {"O241": 1.961, "O231": 2.004, "O256": 2.096, "O215": 2.108, "O132": 2.196, "O286": 2.733}, "iao_charge": 1.68, "iao_charge_in_the_clean_stack": 1.67}, {"atom": "O273", "bonds_angstrom": {"Zr283": 2.055, "Zr274": 2.166, "Zr208": 2.175}, "bond_angles_degrees": [103.3, 103.6, 146.5], "iao_charge": -0.81, "iao_charge_in_the_clean_stack": -0.83}], "new_bonds_angstrom": {"Zr126–O207": 2.44, "O137–H290": 0.97, "O193–Zr283": 2.66, "Zr204–O227": 2.36}, "broken_bonds_angstrom": {"Zr123–O193": 3.59, "O173–Zr208": 2.93, "Zr239–O273": 2.94}, "largest_move_of_a_host_atom_angstrom": {"within 5 Å": 1.02, "beyond": 0.4}, "hirshfeld_spins": {"Zr126": 0.56, "Zr206": 0.11}, "hyperfine_couplings_MHz": [{"atom": "Zr126", "isotope": "Zr-91", "isotropic": 4.3, "principal_values": [-29.2, 18.2, 23.9]}, {"atom": "O207", "isotope": "O-17", "isotropic": -10.3, "principal_values": [-16.2, -7.6, -7.2]}, {"atom": "Zr206", "isotope": "Zr-91", "isotropic": 7.1, "principal_values": [-1.7, 11.3, 11.7]}, {"atom": "O227", "isotope": "O-17", "isotropic": -2.3, "principal_values": [-11.7, 1.9, 2.8]}], "localised_orbitals": [{"eV": 0.7, "spin": "up", "filling": 1.0, "share_on_the_near_atoms": 0.61, "largest_shares": {"Zr126": 0.49, "Zr206": 0.07}}], "included_correction_for_periodic_images_eV": 0.0, "near_atoms_angstrom": {"H290": [0.0, 0.0, 0.0], "O137": [-0.64, 0.13, -0.72], "O134": [1.29, -0.56, 1.35], "O240": [1.0, -2.26, -0.61], "O219": [-1.73, -2.03, 0.27], "Zr204": [-0.75, -2.18, -1.48], "Si166": [1.52, -2.13, 0.92], "Zr126": [-2.78, -0.16, -0.1], "Zr148": [-0.54, 2.27, -1.56], "O159": [-0.27, 2.84, 0.52], "Si211": [2.28, 0.53, 2.09], "O188": [-2.44, 1.84, -0.85], "O172": [1.12, 1.47, -2.61], "O210": [1.75, 2.02, 1.83], "O267": [-1.93, 1.49, 2.18], "O193": [-0.45, -1.17, -3.23], "O192": [0.48, -2.97, 1.9], "O227": [-2.89, -1.29, -1.9], "O187": [-3.01, -0.69, 2.1], "Zr174": [0.71, 0.12, -4.1], "O133": [-4.25, 1.24, 0.98], "Zr283": [-2.89, -0.26, -3.76], "O270": [2.42, -1.0, -4.08], "O207": [-4.96, -1.24, 0.13], "O247": [2.09, -4.48, -2.33], "O261": [4.03, -2.72, -2.85], "Zr123": [2.39, -3.18, -4.11], "O128": [-2.46, -1.98, -4.84], "Zr274": [-1.58, 2.48, -5.08], "O273": [-2.12, 0.43, -5.53], "O125": [0.33, -0.49, -6.04], "O142": [0.59, -4.22, -4.44], "Zr208": [-1.59, -1.39, -6.6], "O218": [3.81, -4.66, -4.33], "O265": [2.69, -3.23, -6.13], "O277": [-0.18, -3.01, -6.82], "O215": [-1.28, 2.12, -7.26], "O200": [-2.66, -3.42, -6.91], "O256": [-3.42, -0.66, -7.53], "O286": [-0.76, -0.39, -8.29], "O231": [-4.44, 1.99, -7.11], "Zr239": [-2.94, 1.26, -8.22], "Si135": [-3.04, -3.45, -8.55], "Zr140": [-0.15, -1.86, -9.57], "O173": [-2.0, -2.47, -9.29], "O132": [-3.26, 3.37, -8.72], "O241": [-3.16, 0.81, -10.12]}}}, {"charge": "−1", "formation_energy_eV": {"HSE06": 0.62, "HISS": 0.74, "r²SCAN": 0.44}, "in_HSE06": {"net_spin_moment_mu_B": 0, "atoms": [{"atom": "H290", "bonds_angstrom": {"Zr126": 1.973, "Zr148": 2.14}, "bond_angles_degrees": [109.4], "iao_charge": -0.3}, {"atom": "O137", "bonds_angstrom": {"Zr204": 2.094, "Zr283": 2.21, "Zr174": 2.322, "Zr126": 2.484}, "bond_angles_degrees": [92.4, 92.6, 97.9, 101.8, 137.4, 144.9], "iao_charge": -0.84, "iao_charge_in_the_clean_stack": -0.81}, {"atom": "Zr148", "bonds_angstrom": {"O165": 2.035, "O188": 2.047, "O172": 2.131, "H290": 2.14, "O279": 2.144, "O146": 2.22, "O159": 2.229}, "iao_charge": 1.55, "iao_charge_in_the_clean_stack": 1.63}, {"atom": "O173", "bonds_angstrom": {"Si135": 1.614, "Zr140": 1.968}, "bond_angles_degrees": [144.8], "iao_charge": -0.86, "iao_charge_in_the_clean_stack": -0.86}, {"atom": "Zr208", "bonds_angstrom": {"O128": 2.074, "O256": 2.137, "O286": 2.138, "O125": 2.14, "O273": 2.163, "O277": 2.271, "O200": 2.285}, "iao_charge": 1.61, "iao_charge_in_the_clean_stack": 1.58}, {"atom": "Zr174", "bonds_angstrom": {"O125": 2.005, "O193": 2.017, "O172": 2.025, "O270": 2.106, "O137": 2.322, "O279": 2.5}, "iao_charge": 1.63, "iao_charge_in_the_clean_stack": 1.63}, {"atom": "O263", "bonds_angstrom": {"Zr182": 2.033, "Zr144": 2.039, "Zr274": 2.04}, "bond_angles_degrees": [108.3, 111.2, 116.5], "iao_charge": -0.74, "iao_charge_in_the_clean_stack": -0.82}, {"atom": "Zr239", "bonds_angstrom": {"O241": 1.976, "O231": 1.987, "O215": 2.042, "O256": 2.094, "O132": 2.176, "O121": 2.549}, "iao_charge": 1.67, "iao_charge_in_the_clean_stack": 1.67}], "new_bonds_angstrom": {"O121–Zr239": 2.55, "Zr126–H290": 1.97, "O137–Zr174": 2.32, "O137–Zr283": 2.21, "Zr148–H290": 2.14}, "broken_bonds_angstrom": {"O137–Zr148": 3.18, "O173–Zr208": 3.13, "Zr174–O263": 3.09, "Zr239–O273": 3.15, "Zr239–O286": 3.31}, "largest_move_of_a_host_atom_angstrom": {"within 5 Å": 1.46, "beyond": 0.45}, "localised_orbitals": [{"eV": -2.86, "spin": "both", "filling": 1.0, "share_on_the_near_atoms": 0.83, "largest_shares": {"H290": 0.42, "O137": 0.11}}], "included_correction_for_periodic_images_eV": -0.17, "near_atoms_angstrom": {"H290": [-0.52, 0.49, -0.4], "O134": [1.32, -0.64, 1.58], "Zr126": [-2.37, -0.18, -0.24], "O219": [-1.53, -2.02, 0.12], "O240": [1.24, -2.33, -0.41], "O137": [-1.2, -0.77, -2.35], "Zr148": [-0.51, 2.25, -1.63], "Si166": [1.53, -2.18, 1.15], "Zr204": [-0.35, -2.49, -1.51], "O159": [-0.33, 2.93, 0.49], "O172": [1.15, 1.27, -2.54], "O267": [-1.85, 1.39, 2.11], "O188": [-2.4, 1.77, -1.0], "Si211": [2.23, 0.56, 2.2], "O210": [1.6, 2.01, 1.91], "O192": [0.34, -3.0, 2.0], "Zr174": [0.54, -0.21, -3.78], "O193": [0.63, -2.16, -3.26], "O279": [-1.29, 1.46, -3.46], "O146": [1.17, 3.68, -1.41], "Zr283": [-2.97, -0.26, -3.58], "O165": [-1.23, 4.03, -2.28], "O270": [2.5, -0.86, -4.22], "O128": [-2.39, -1.96, -4.67], "O125": [0.09, -0.34, -5.73], "O273": [-2.42, 0.43, -5.42], "Zr274": [-1.68, 2.39, -5.2], "O263": [0.3, 2.21, -5.67], "Zr208": [-1.67, -1.29, -6.5], "Zr144": [1.36, 3.95, -5.82], "O277": [-0.17, -2.99, -6.67], "Zr182": [0.45, 1.11, -7.37], "O215": [-1.48, 1.84, -7.39], "O200": [-2.64, -3.31, -6.92], "O286": [-0.52, -0.59, -8.16], "O256": [-3.39, -0.62, -7.57], "O231": [-4.5, 2.14, -7.05], "Zr239": [-3.22, 1.33, -8.33], "Si135": [-3.03, -3.37, -8.57], "Zr140": [-0.14, -1.87, -9.6], "O173": [-2.02, -2.43, -9.4], "O132": [-3.34, 3.45, -8.79], "O121": [-5.64, 0.59, -8.61], "O241": [-3.18, 0.86, -10.25]}}, "change of HSE06's formation energy in a cell of twice the area, eV": -0.45, "higher_forms_without_the_electronic_search": {"r²SCAN": [{"eV_higher": 0.5, "net_spin_moment_mu_B": 0, "new_bonds_angstrom": {"Zr148–H290": 1.89, "O165–Zr274": 2.28, "Zr250–H290": 2.02}, "broken_bonds_angstrom": {"Zr136–O165": 2.85}}, {"eV_higher": 0.54, "net_spin_moment_mu_B": 0, "new_bonds_angstrom": {"Zr148–H290": 1.89, "Zr250–H290": 2.04}}, {"eV_higher": 0.57, "net_spin_moment_mu_B": 0, "new_bonds_angstrom": {"Zr126–H290": 2.16, "O165–Zr274": 2.33, "Zr266–H290": 1.96}, "broken_bonds_angstrom": {"Zr126–O207": 3.25, "Zr136–O165": 2.91}}, {"eV_higher": 0.85, "net_spin_moment_mu_B": 0, "new_bonds_angstrom": {"Zr122–O210": 2.08, "Zr126–O281": 2.01, "O153–Zr268": 2.11, "O153–Zr287": 2.17, "Zr204–O227": 2.03, "Zr206–O210": 2.24, "Si211–H290": 1.51, "Zr250–H290": 2.25, "O281–Zr283": 2.28}, "broken_bonds_angstrom": {"Zr122–O153": 3.31, "Zr126–O207": 3.5, "O153–Zr250": 5.23, "O173–Zr208": 3.01, "Zr206–O281": 2.89, "O210–Si211": 3.12, "O227–Zr287": 3.72, "Zr239–O273": 2.89, "Zr268–O281": 3.49}}, {"eV_higher": 1.42, "net_spin_moment_mu_B": 0, "new_bonds_angstrom": {"Zr126–O267": 2.35, "Zr170–O187": 2.65, "Si181–H290": 1.43, "O209–Zr278": 2.11}, "broken_bonds_angstrom": {"Si181–O209": 2.92, "O186–Zr278": 3.92, "O192–Zr266": 3.81}}, {"eV_higher": 1.48, "net_spin_moment_mu_B": 0, "new_bonds_angstrom": {"Zr148–H290": 1.92, "O188–Zr283": 2.23, "Zr202–H290": 1.92}, "broken_bonds_angstrom": {"O146–Zr148": 2.94, "O173–Zr208": 2.89}}, {"eV_higher": 1.88, "net_spin_moment_mu_B": 0, "new_bonds_angstrom": {"Si181–H290": 1.53, "Zr250–H290": 1.97}}]}}], "charges_tried_and_not_held": {"r²SCAN": {"0": "the charge or a change of bonds went elsewhere in the stack"}}, "agreement_of_the_functionals": {"formation_energies_of_one_sign": "3 of 3"}, "run_times": ["r²SCAN relaxation in our DFT code, 23 runs (289 to 290 atoms): 106 to 4,183 s each on 16 vCPUs (AMD EPYC, Intel Xeon).", "search of the defect's forms with the learned potential PET-MAD, 2 runs (290 atoms): 598 to 975 s each on 16 vCPUs (AMD EPYC).", "r²SCAN single point with a search for lower states in our DFT code, 4 runs (289 to 290 atoms): 267 to 518 s each on 16 vCPUs (AMD EPYC, Intel Xeon 6975P-C).", "r²SCAN rough single points on the proposed forms in our DFT code, 8 runs (290 atoms): 125 to 694 s each on 16 vCPUs (AMD EPYC, Intel Xeon, Intel Xeon 6975P-C).", "relaxations with a learned potential, and not DFT, 4 runs (290 atoms): 6 to 18 s each on one shared H100.", "HSE06 relaxation in our DFT code, 3 runs (289 to 290 atoms): 492 to 624 s each on 32 vCPUs (AMD EPYC, Intel Xeon).", "HSE06 single point with a search for lower states in our DFT code (289 atoms): 1,065 s on 32 vCPUs (AMD EPYC).", "HSE06 relaxation in our DFT code, 5 runs (290 to 579 atoms): 58 to 178 s each on one H100.", "HSE06 single point with a search for lower states in our DFT code, 4 runs (290 atoms): 58 to 219 s each on one H100.", "HISS single point with a search for lower states in our DFT code, 3 runs (290 atoms): 79 to 82 s each on one H100.", "HISS single point with a search for lower states in our DFT code (289 atoms): 1,199 s on 32 vCPUs (AMD EPYC).", "TASK single point with a search for lower states in our DFT code, 3 runs (290 atoms): 17 to 18 s each on one H100.", "TASK single point with a search for lower states in our DFT code (289 atoms): 371 s on 16 vCPUs (AMD EPYC).", "r²SCAN relaxation in our DFT code (289 atoms): 18 s on one H100."]}